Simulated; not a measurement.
{"formula": "C6H4O2NI", "space_group": "P2_1", "property": "refractive index and optical absorption", "method": {"name": "r²SCAN+rVV10 by independent particles, moved to HSE06's gap, without excitons, local fields, phonons or spin–orbit coupling", "program": "dft", "known_error": "In our tests on three crystals of molecules or rare-gas atoms the refractive index was 6 to 9% too high, partly because their relaxed cells are denser than the measured ones."}, "notes": ["Local fields, which are strong in a molecule or a molecular ion, would lower the index most along its bonds, and can halve the birefringence, though they hardly changed a carbonate's. If p, d or f levels of I form a band edge, spin–orbit coupling mixes them, which can brighten a weak or forbidden transition, though not one that parity forbids.", "The onsets rest on HSE06's gap, which is too narrow in such crystals, and leave out excitons, which lower a real edge and so take back much of that error, or reverse it. In our two tests, that gap lay 0.3 and 0.4 eV above the measured edge of absorption.", "Coordinates of k are in the reciprocal axes of the conventional cell.", "The remaining notes are on the crystal's structure and ground state.", "In a crystal of molecules, the gap in r²SCAN+rVV10 was typically 35 to 45% narrower than by G₀W₀ in our tests.", "With spin–orbit coupling a gap in r²SCAN+rVV10 is usually too narrow, so it needn't be nearer the real one than the gap without."], "caution": "Some of these results are doubtful; see the notes after them.", "values": {"refractive_index_at_long_wavelengths": 1.9, "electronic_permittivity": 3.62, "refractive_index_at_589_nm": 1.98, "refractive_index_at_589_nm_by_polarisation": {"at 25° from c": 1.81, "along b": 1.95, "at 40° from a": 2.16}, "birefringence_at_long_wavelengths": 0.322, "birefringence_at_589_nm": 0.352, "abbe_number": 14, "onset_of_direct_absorption_at_1_per_μm_eV": 3.14, "onset_above_band_gap_eV": 0.01, "onset_of_direct_absorption_at_10_per_μm_eV": 3.9, "direct_absorption_at_589_nm_per_μm": 0, "efficiency_of_an_ideal_solar_cell_0.5_μm_thick_by_direct_absorption_percent": 3.1}, "structure": {"cell": {"a": 5.912, "b": 5.145, "c": 11.749, "beta": 105.06}, "sites": [["C", "2a", 0.0003, 0, 0.3106], ["C", "2a", 0.0768, 0.7926, 0.2553], ["C", "2a", 0.0859, 0.1694, 0.8352], ["C", "2a", 0.232, 0.5823, 0.7231], ["C", "2a", 0.319, 0.2451, 0.8715], ["C", "2a", 0.3903, 0.4537, 0.8144], ["H", "2a", 0.2563, 0.7263, 0.2796], ["H", "2a", 0.2897, 0.7454, 0.6795], ["H", "2a", 0.4404, 0.1448, 0.9426], ["H", "2a", 0.4303, 0.0207, 0.1574], ["O", "2a", 0.1481, 0.84, 0.9729], ["O", "2a", 0.2033, 0.3932, 0.1379], ["N", "2a", 0.0045, 0.9525, 0.8943], ["I", "2a", 0.2451, 0.1964, 0.4443]], "relaxed_in": "r²SCAN+rVV10", "starting_structure": "a measured one from the Crystallography Open Database"}, "ground_state": {"method": "r²SCAN+rVV10", "program": "dft", "energy_above_hull_meV_per_atom": 500, "magnetic_order": "none"}, "notes_on_the_results": {"notes": ["Every transition is moved up by 0.80 eV, which makes the least direct gap 3.14 eV, as in HSE06. That is also its band gap, to within 0.02 eV.", "The transition across r²SCAN+rVV10's least direct gap, at a point near k = (0.5, 0.46, −0.04), is weak: its Kane energy 2|p|²/m is 0.18 eV, as a mean over polarisations. That is summed over the 2 transitions within about 0.03 eV of the lowest. The first transition at that point whose mean Kane energy is 1 eV or more lies 1.08 eV higher.", "The polarisations' onsets lie close together: their spread, from where one reaches 1 per μm to where all do, is 0.06 eV.", "Up to 10 eV, the mean ε₂, smoothed by 0.1 eV, has 5 peaks, of which the lowest in energy and the most prominent are 0.70 at 3.4 eV, 2.3 at 4.4 eV, 5.7 at 5.6 eV and 3.4 at 8.1 eV.", "Sunlight (AM1.5G) offers 1.2 mA/cm² above the band gap of 3.13 eV, of which a film 500 nm thick on a mirror, with no reflection at its front, absorbs 1.2. With only the radiative loss of a perfect absorber with that gap, a film's efficiency would be 3.1%.", "Spin–orbit coupling, which is left out, narrows the least direct gap by 0.14 eV, and may move the onsets by as much.", "The remaining notes are on the crystal's structure and ground state.", "Another structure of this formula, a measured one (COD 4317752) in space group P2_1/c, made of separate C₆H₄O₂NI molecules whose atoms are bonded differently, lies 231 meV per atom below the crystal."]}, "run_times": {"this_property": ["HSE06 single point with band energies (28 atoms, 32 k-points, bands at 6 k-points): 38 s on 16 vCPUs (AMD EPYC).", "r²SCAN+rVV10 single point with independent-particle optics (28 atoms, 48 k-points, 24-point k-mesh for the optics, 140 bands, k·p interpolation between the k-points): 26 s on 16 vCPUs (Intel Xeon).", "r²SCAN+rVV10 single point with independent-particle optics (28 atoms, 48 k-points, 1 k-point for the optics, 39 empty bands): 24 s on 16 vCPUs (AMD EPYC).", "Together these used 23 vCPU-minutes."]}}